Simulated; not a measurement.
{"formula": "Cu2CdGeSe2S2", "space_group": "C2", "property": "core-level binding energy in X-ray photoemission", "of": {"line": "Cu 2p3/2"}, "method": {"name": "HSE06 without the valence electrons' spin–orbit coupling, with a core electron taken out of one atom in a supercell of 48 atoms, and the valence electrons relaxed (ΔSCF)", "program": "dft", "known_error": "In our tests without moments, this calculation in HSE06 put 15 measured lines of elements past Ti too low by 0.4 to 2.8 eV, so only differences between one element's crystals should be set against measurements."}, "notes": ["The hole leaves the supercell charged. The DFT code adds 0.21 eV for its periodic images, with the electrons' permittivity of 9.3 to 10.4 that it gives in r²SCAN.", "Counted from the valence band's top, an energy tells as much of that top as of the atom's charge, and a spectrum that is counted from the Fermi level would lie higher.", "The energies are the calculation's own, with no measured line to set their scale. In the supercell, the DFT code's search for a lower state of the electrons was off. Satellites, vibrations and surfaces are left out.", "The remaining notes are on the crystal's structure and ground state.", "r²SCAN puts Cu's and Ag's filled d levels too high, so such a compound's gap is typically 0.6 to 1.1 eV too narrow, and can close."], "structure": {"cell": {"a": 12.092, "b": 5.626, "c": 5.64, "beta": 117.02}, "sites": [["Cu", "4c", 0.2505, 0, 0.2798], ["Cd", "2a", 0, 0.4955, 0], ["Ge", "2b", 0, 0.015, 0.5], ["Se", "4c", 0.1381, 0.7775, 0.8663], ["S", "4c", 0.1313, 0.2344, 0.4021]], "relaxed_in": "r²SCAN", "starting_structure": "a calculated one from the Open Quantum Materials Database"}, "values": {"binding_energy_from_the_valence_band_top_eV": 929.55, "counted_from": "the valence band's top"}, "ground_state": {"method": "r²SCAN", "program": "dft", "energy_above_hull_meV_per_atom": 12, "magnetic_order": "none"}, "notes_on_the_results": {"notes": ["The same calculation in plain r²SCAN gives 935.46 eV. Part of that difference is the core's own, and alike in all of the element's crystals."]}, "run_times": {"this_property": ["HSE06 single point (8 atoms, 48 k-points): 17 s on 16 vCPUs (AMD EPYC).", "r²SCAN DFPT permittivity and Born charges with their ground state (8 atoms, 200 k-points, further k-points of its own for the field's response): 77 s on 16 vCPUs (AMD EPYC).", "pydefect, image-charge correction: 2 s on 4 vCPUs (AMD EPYC).", "HSE06 ΔSCF core-level binding energy from a ground state and a spin-polarised core-hole run (48 atoms, 8 k-points): 41 min on 32 vCPUs (Intel Xeon).", "r²SCAN single point (8 atoms, 48 k-points): 15 s on 4 vCPUs (AMD EPYC).", "r²SCAN ΔSCF core-level binding energy from a ground state and a spin-polarised core-hole run (48 atoms, 8 k-points): 2.4 min on 16 vCPUs (AMD EPYC).", "Together these used 23 vCPU-hours."]}}